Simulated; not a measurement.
{"formula": "HfSbAs", "space_group": "P4/nmm", "property": "orbital make-up of the electronic states", "method": {"name": "r²SCAN, with Löwdin's projections of the states", "program": "our DFT code", "known_error": "In our tests on 61 crystals, our DFT code and VASP agreed within 0.05 eV on a centre and 1 point on a share nine times in ten, but another choice of orbitals often changes a share by 10 to 60% of itself, and typically moves a centre by 0.1 eV, or by 0.3 for an early metal's d and 0.7 for a metal's p."}, "notes": ["Our DFT code projects the states on free atoms' orbitals, made orthogonal by Löwdin's method, and our own script averages over energy, so counts and shares are approximate.", "A shell's centre is the mean energy of the middle 80% of its filled states, over all its element's atoms, and its marks are the means around their 10% and 90% points. Its count includes its share of the bonds, so a formally empty shell has one too.", "Energies are from the Fermi level, and states are counted down to −17 eV. A shell may have gaps between its marks, so its centre is a mean and needn't be a level. Weight in a distant band can pull a mark far out, and the centre too.", "Densities of states are of both spins, and are converged to about 5%, except beside narrow peaks and in dips. Those at the Fermi level are averaged over about 0.1 eV, so beside a steep edge they take in its tail.", "The rest of the states lies in shells that aren't named, such as most elements' outer s, or in no orbital, as between the atoms. Most metals' empty p shells aren't projected on, so their neighbours' counts and shares take in part of that weight.", "These states are calculated without spin–orbit coupling, which would split Hf 5d and Sb 5p."], "structure": {"origin_choice": 2, "cell": {"a": 3.896, "c": 8.372}, "sites": [["Hf", "2c", 0.25, 0.25, 0.2475], ["Sb", "2c", 0.25, 0.25, 0.6174], ["As", "2a", 0.75, 0.25, 0]], "relaxed_in": "r²SCAN", "starting_structure": "a calculated one from the Alexandria database"}, "values": {"filled_shells": {"Hf 5d": {"electrons_per_atom": 3.2, "centre_eV": -2.92, "lower_mark_eV": -8.7, "upper_mark_eV": -0.7}, "Sb 5s": {"electrons_per_atom": 1.6, "centre_eV": -9.44, "lower_mark_eV": -11.2, "upper_mark_eV": -5.8}, "Sb 5p": {"electrons_per_atom": 3.5, "centre_eV": -2.91, "lower_mark_eV": -6.1, "upper_mark_eV": -0.9}, "As 4s": {"electrons_per_atom": 1.6, "centre_eV": -11.41, "lower_mark_eV": -14.1, "upper_mark_eV": -5.2}, "As 4p": {"electrons_per_atom": 3.4, "centre_eV": -4.08, "lower_mark_eV": -8.5, "upper_mark_eV": -1.5}}, "states_at_the_fermi_level_per_eV_per_atom": 0.43, "mean_states_per_eV_per_atom_in_ranges_from_the_fermi_level": {"−1.5 to 0 eV": 0.43, "−0.3 to 0 eV": 0.35, "0 to 0.3 eV": 0.38, "0 to 1.5 eV": 0.28}, "shares_at_the_fermi_level_percent": {"Hf 5d": 41, "Sb 5p": 28, "As 4p": 19, "As 4s": 5, "Sb 5s": 2, "the rest": 5}, "states_at_the_fermi_level_per_eV_per_atom_of_its_element": {"Hf 5d": 0.53, "Sb 5s": 0.02, "Sb 5p": 0.36, "As 4s": 0.064, "As 4p": 0.24}}, "ground_state": {"method": "r²SCAN", "program": "our DFT code", "energy_above_hull_meV_per_atom": 130, "magnetic_order": "none"}, "notes_on_the_results": {"notes": ["Within 1.5 eV of the Fermi level the density of states, per eV and atom and averaged over about 0.1 eV, is highest (0.66) at the lower end of that range. Within 1.5 eV of the Fermi level it is lowest (0.20) at +0.55 eV."]}, "run_times": {"this_property": ["Our DFT code, r²SCAN single point with density of states (6 atoms, 405 k-points, 2,312-point k-mesh for the density of states): 37 s on 4 vCPUs (AMD EPYC)."]}}